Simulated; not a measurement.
{"material": "amorphous Al₇₄Si₂₁Sc₅ oxynitride with 14% N", "family": "amorphous high-κ oxides", "design": {"base": "Al", "second": "Sc", "second_percent": 5, "third": "Si", "third_percent": 21, "fourth": null, "fourth_percent": 0, "nitrogen": 14}, "nominal_atomic_percent": {"Al": 29.6, "N": 8.4, "O": 51.6, "Sc": 2.0, "Si": 8.4}, "method": "One cell of this glass, which learned potentials quenched from the melt and DFT then relaxed. One cell's values scatter about the glass's. Springs kept the hot anions from pairing. So fast a quench leaves more disorder than a real glass has, and the composition may really crystallise or unmix. VASP then calculated the cells in r²SCAN+rVV10 at one k-point, without spin. A cell counts as relaxed if no force is over 0.15 eV/Å. A learned potential proposes how the ions follow a strain or a field, and directions in which it slides are pinned. That can leave one cell's modulus a fifth too high. The moduli are Voigt's averages, an upper bound. Neighbours are counted within 1.32 times the cation's usual distance to its three nearest anions, and their means are over the cations. The mean bond length averages each kind of bond's median. The formation energy is from the elements' crystals and molecules, whose runs had their own cutoff and k-meshes, with no correction. The electrons' responses are plain r²SCAN's. The spectrum is of independent electrons on a finer mesh, with the empty bands raised by HSE06's shift. Tauc's line is fitted where α is 30,000 to 200,000 per cm, and no gap is given where it ends well below the cells' lowest transitions. The index is at 633 nm, from ε∞ in a finite field, with that spectrum's dispersion.", "check_against_measurements": {"summary": "Against measurements on dense films and bulk glasses of oxides and oxynitrides, this method's mean error, and its root-mean-square error in a change, were: density 1% low and 5% (45 cases); Young's modulus 18% low and 21% (29 cases); index 1% high and 3% (34 cases); dielectric constant κ 3% low and 37% (76 cases); Tauc gap 13% low and 23% (31 cases, and 1 with no value). Over amorphous materials of all sorts, they were 1% high and 2% for 50 bond lengths, and 1% high and 13% for 53 coordination numbers. No formation energy or thermal conductivity was compared.", "properties": {"density": {"bar": "met", "least_change_taken_as_resolved": "12%"}, "Young's modulus": {"bar": "missed, with an error in a change of 21% (23% among films), against a bar of 11% and 64% for predicting no change", "least_change_taken_as_resolved": "26%"}, "refractive index": {"bar": "missed, with an error in a change of 4.1% among films, against a bar of 3.5% and 19% for predicting no change", "least_change_taken_as_resolved": "7%"}, "dielectric constant κ": {"bar": "missed, with an error in a change of 37% (45% among films), against a bar of 15% and 90% for predicting no change", "least_change_taken_as_resolved": "57%"}, "Tauc gap": {"bar": "missed, with an error in a change of 23%, against a bar of 9% and 39% for predicting no change", "least_change_taken_as_resolved": "26%"}, "mean bond length": {"bar": "missed, with an error in a change of 2.7% among films, against a bar of 2% and 22% for predicting no change", "least_change_taken_as_resolved": "4%"}, "mean coordination number": {"bar": "missed, with an error in a change of 13% (15% among films), against a bar of 10% and 69% for predicting no change", "least_change_taken_as_resolved": "17%"}}}, "atoms_in_the_cell": {"Al": 29, "N": 9, "O": 51, "Sc": 2, "Si": 9}, "density_g_per_cm3": 3.063, "youngs_modulus_gpa": 138.798, "mean_coordination": 4.375, "mean_bond_length_angstrom": 1.81, "formation_energy_ev_per_atom": -2.847, "static_dielectric_constant": 8.271, "refractive_index": 1.736, "tauc_gap_ev": 5.444, "bulk_modulus_gpa": 107.932, "shear_modulus_gpa": 53.979, "electronic_dielectric_constant": 2.96, "hse06_gap_between_levels_at_gamma_ev": 4.757, "failures": [], "structure_from_the_learned_potential": {"cubic_cell_side_angstrom": 10.386, "positions_angstrom": {"Al": [[4.326, 9.821, 2.179], [9.35, 0.76, 8.634], [8.197, 5.547, 7.589], [9.761, 5.902, 10.244], [5.912, 4.894, 0.748], [7.564, 9.745, 2.401], [3.282, 6.781, 7.603], [4.606, 3.179, 5.017], [8.746, 4.794, 4.79], [7.04, 0.309, 6.605], [1.771, 4.772, 8.59], [8.742, 8.681, 6.521], [3.249, 8.403, 4.53], [9.479, 2.623, 6.609], [7.485, 6.951, 1.794], [0.277, 6.393, 2.849], [3.669, 3.875, 1.867], [5.36, 7.851, 10.015], [3.196, 5.509, 4.414], [8.426, 4.048, 1.984], [5.166, 4.3, 7.979], [5.406, 1.831, 2.47], [2.721, 0.878, 4.15], [4.082, 1.429, 6.946], [10.024, 2.077, 3.46], [1.682, 3.372, 5.774], [6.144, 8.539, 4.589], [0.777, 10.287, 5.644], [9.642, 9.174, 0.375]], "N": [[1.128, 3.439, 7.553], [0.757, 0.562, 3.767], [3.066, 2.149, 5.477], [8.504, 3.331, 3.68], [6.1, 0.245, 1.742], [3.148, 6.932, 3.334], [1.498, 6.576, 8.239], [0.168, 1.008, 7.037], [5.92, 2.252, 4.142]], "O": [[4.487, 8.144, 1.258], [8.6, 5.308, 9.206], [4.723, 9.303, 3.953], [7.93, 3.109, 0.617], [4.151, 5.487, 1.176], [8.306, 0.807, 3.332], [1.376, 5.114, 2.28], [9.316, 5.855, 1.616], [7.029, 5.192, 2.114], [2.207, 7.148, 0.582], [10.262, 7.614, 10.06], [8.87, 4.315, 6.498], [5.068, 2.948, 6.915], [8.901, 7.006, 6.955], [8.412, 2.368, 8.412], [7.255, 5.694, 4.813], [0.362, 8.135, 2.987], [2.618, 9.409, 2.73], [3.773, 1.187, 2.759], [6.242, 9.28, 9.719], [4.105, 0.196, 0.286], [4.687, 5.026, 5.406], [7.439, 9.33, 5.455], [2.843, 1.293, 8.252], [0.162, 2.841, 5.043], [8.847, 0.106, 10.116], [3.586, 3.961, 3.583], [6.257, 1.503, 9.584], [2.501, 9.875, 5.329], [5.229, 3.24, 1.41], [7.996, 1.707, 5.821], [0.661, 9.977, 1.158], [6.164, 4.026, 9.43], [1.782, 9.174, 9.194], [2.404, 3.068, 0.964], [5.481, 7.428, 5.721], [6.46, 6.63, 0.286], [2.802, 7.339, 5.971], [8.439, 8.519, 1.42], [0.624, 1.517, 9.483], [9.988, 5.974, 4.409], [6.389, 5.469, 7.276], [0.746, 4.691, 10.178], [5.357, 0.291, 6.81], [4.316, 7.478, 8.737], [10.251, 3.035, 1.883], [6.946, 8.108, 3.11], [8.331, 10.006, 7.62], [10.386, 8.74, 5.878], [1.865, 5.075, 5.464], [3.552, 4.979, 8.182]], "Sc": [[0.661, 6.772, 6.133], [2.186, 0.403, 10.21]], "Si": [[7.54, 2.045, 4.245], [5.756, 0.223, 0.038], [1.5, 7.657, 9.569], [1.298, 1.843, 8.033], [3.436, 6.94, 1.678], [7.295, 2.745, 9.594], [1.01, 9.582, 2.696], [6.0, 5.932, 5.724], [1.065, 3.91, 1.238]]}}, "structure_relaxed_by_dft": {"cubic_cell_side_angstrom": 10.387, "positions_angstrom": {"Al": [[4.324, 9.82, 2.178], [9.356, 0.757, 8.642], [8.2, 5.544, 7.594], [9.76, 5.901, 10.247], [5.914, 4.899, 0.75], [7.565, 9.747, 2.409], [3.285, 6.79, 7.587], [4.604, 3.184, 5.017], [8.746, 4.796, 4.794], [7.048, 0.313, 6.609], [1.775, 4.772, 8.584], [8.743, 8.678, 6.522], [3.24, 8.412, 4.518], [9.487, 2.625, 6.622], [7.468, 6.962, 1.799], [0.286, 6.383, 2.844], [3.662, 3.885, 1.866], [5.357, 7.856, 10.011], [3.2, 5.519, 4.43], [8.434, 4.05, 1.983], [5.17, 4.302, 7.983], [5.402, 1.839, 2.466], [2.726, 0.878, 4.151], [4.088, 1.431, 6.954], [10.024, 2.076, 3.467], [1.682, 3.367, 5.77], [6.139, 8.551, 4.603], [0.771, 10.288, 5.644], [9.641, 9.164, 0.378]], "N": [[1.115, 3.442, 7.551], [0.756, 0.561, 3.766], [3.071, 2.147, 5.482], [8.509, 3.331, 3.681], [6.099, 0.25, 1.742], [3.151, 6.932, 3.332], [1.501, 6.579, 8.229], [0.167, 1.004, 7.041], [5.919, 2.252, 4.143]], "O": [[4.478, 8.151, 1.249], [8.595, 5.303, 9.213], [4.721, 9.308, 3.954], [7.939, 3.102, 0.623], [4.146, 5.491, 1.167], [8.303, 0.802, 3.338], [1.388, 5.105, 2.269], [9.333, 5.843, 1.618], [7.038, 5.196, 2.112], [2.197, 7.149, 0.576], [10.26, 7.612, 10.057], [8.877, 4.317, 6.5], [5.073, 2.95, 6.917], [8.909, 7.0, 6.952], [8.419, 2.368, 8.413], [7.257, 5.69, 4.81], [0.376, 8.125, 2.992], [2.62, 9.413, 2.739], [3.771, 1.189, 2.756], [6.239, 9.286, 9.716], [4.102, 0.197, 0.284], [4.686, 5.029, 5.418], [7.447, 9.335, 5.456], [2.847, 1.31, 8.258], [0.164, 2.83, 5.048], [8.848, 0.104, 10.126], [3.596, 3.974, 3.585], [6.257, 1.514, 9.588], [2.491, 9.872, 5.326], [5.227, 3.25, 1.412], [7.995, 1.713, 5.831], [0.663, 9.962, 1.157], [6.165, 4.031, 9.438], [1.771, 9.186, 9.192], [2.408, 3.06, 0.955], [5.492, 7.43, 5.735], [6.451, 6.64, 0.291], [2.809, 7.329, 5.951], [8.442, 8.514, 1.432], [0.618, 1.511, 9.482], [9.995, 5.964, 4.404], [6.399, 5.459, 7.277], [0.745, 4.691, 10.169], [5.361, 0.288, 6.813], [4.302, 7.484, 8.738], [10.254, 3.031, 1.884], [6.926, 8.113, 3.113], [8.339, 10.005, 7.623], [0.002, 8.736, 5.879], [1.862, 5.07, 5.465], [3.554, 4.982, 8.177]], "Sc": [[0.657, 6.768, 6.115], [2.184, 0.411, 10.216]], "Si": [[7.54, 2.05, 4.25], [5.758, 0.229, 0.041], [1.499, 7.661, 9.558], [1.297, 1.847, 8.032], [3.428, 6.941, 1.671], [7.304, 2.754, 9.596], [1.008, 9.582, 2.701], [6.007, 5.931, 5.729], [1.064, 3.902, 1.224]]}}, "run_times": ["melt and quench on the learned potential PET-MAD-S 1.6 (with VASP's single points, to correct its pressure), 6 runs (95 to 105 atoms): 3,509 to 6,999 s each on 4 vCPUs (AMD EPYC, Intel Xeon).", "r²SCAN+rVV10 relaxation in VASP, 6 runs (95 to 105 atoms): 156 to 307 s each on 16 vCPUs (AMD EPYC, Intel Xeon).", "r²SCAN response to a field in VASP, 4 runs (100 to 105 atoms): 523 to 1,271 s each on 16 vCPUs (AMD EPYC, Intel Xeon).", "r²SCAN+rVV10 force constants in VASP, 4 runs (100 to 105 atoms): 358 to 584 s each on 16 vCPUs (AMD EPYC, Intel Xeon).", "r²SCAN+rVV10 elastic constants in VASP, 6 runs (95 to 105 atoms): 557 to 1,010 s each on 16 vCPUs (AMD EPYC, Intel Xeon).", "HSE06 levels in VASP, 4 runs (100 to 105 atoms): 58 to 141 s each on 16 vCPUs (AMD EPYC, Intel Xeon).", "r²SCAN optical spectrum in VASP, 4 runs (100 to 105 atoms): 397 to 667 s each on 16 vCPUs (AMD EPYC)."]}